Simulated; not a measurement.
{"formula": "HfTiAs", "space_group": "P4/nmm", "property": "plasma frequency and Fermi velocity", "method": {"name": "r²SCAN", "program": "The DFT code and BoltzTraP2 26.3.1", "known_error": "In our tests on 28 metals, its plasma frequencies missed the measured ones by 13% in the median and were mostly too high, most of all in the magnets Fe and FeSn, at 1.7 and 2.6 times the measured."}, "notes": ["BoltzTraP2 interpolated the bands from 1183 irreducible k-points. The sums over the Fermi surface are at 300 K, without spin–orbit coupling. The plasma frequency is Drude's, unscreened. All electrons are taken to have one mean free path λ, which isn't calculated. Correlations that make electrons heavier are left out."], "caution": "The crystal's structure or ground state is in some doubt; see the notes after the results.", "values": {"plasma_frequency_eV": 3.89, "rms_fermi_velocity_1e5_m_per_s": 4.48, "resistivity_times_mean_free_path_1e-16_ohm_m2": 15.5, "lowest_plasma_frequency_eV": 2.53, "highest_plasma_frequency_eV": 4.41, "resistivity_times_mean_free_path_along_best_axis_1e-16_ohm_m2": 12.3, "resistivity_times_mean_free_path_along_worst_axis_1e-16_ohm_m2": 31.9}, "structure": {"origin_choice": 2, "cell": {"a": 3.725, "c": 7.447}, "sites": [["Hf", "2c", 0.25, 0.25, 0.366], ["Ti", "2a", 0.75, 0.25, 0], ["As", "2c", 0.25, 0.25, 0.7445]], "relaxed_in": "r²SCAN", "starting_structure": "a calculated one from the Alexandria database"}, "ground_state": {"method": "r²SCAN", "program": "dft", "energy_above_hull_meV_per_atom": 8, "magnetic_order": "none"}, "notes_on_the_results": {"notes": ["The plasma frequency is 4.41 eV in the ab plane and 2.53 along c, with a root mean square of 3.89. On their own k-mesh, these sums have 0.50 states per eV and atom at the Fermi level.", "The resistivity times λ is 12.3 × 10⁻¹⁶ Ω m² in the ab plane and 31.9 along c, with a harmonic mean of 15.5.", "The remaining notes are on the crystal's structure and ground state.", "The crystal lies 8 meV per atom above another structure of this formula, one from OQMD in space group Pnma."]}, "run_times": {"this_property": ["r²SCAN single point with band energies, 5 runs (6 atoms, 432 k-points): from 18 s (bands at 90 k-points) to 53 s (bands at 320 k-points) on 4 vCPUs (Intel Xeon), summing to 2.9 min.", "r²SCAN single point with band energies, 2 runs (6 atoms, 432 k-points): 9 s (bands at 1,183 k-points) and 19 s (bands at 476 k-points) on 16 vCPUs.", "BoltzTraP2, band interpolation and Boltzmann transport, 4 runs (6 atoms): from 4 s (5 bands, 90 irreducible k-points) to 12 s (6 bands, 1,183 irreducible k-points) on 4 vCPUs (AMD EPYC), summing to 25 s.", "Together these used 21 vCPU-minutes."]}}